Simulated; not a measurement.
{"formula": "HgSiPH", "space_group": "P3m1", "property": "refractive index and optical absorption", "method": {"name": "r²SCAN+rVV10 by independent particles, moved to HSE06's gap, without excitons, local fields, phonons or spin–orbit coupling", "program": "dft", "known_error": "In our tests on 54 crystals with direct gaps over 1.2 eV, it missed the refractive index measured below the gap by 3% on average, while Abbe numbers were about a quarter too high, and absorption near the edge was often only half the measured."}, "notes": ["Local fields would lower the index and the absorption most for light polarised perpendicular to its layers. In our tests on four layered semiconductors, that index less the one within the layers was 0.2 to 0.6 too high, so a large birefringence may be half the real one, and a small one many times too small or of the wrong sign.", "The onsets share the error of HSE06's gap. In our tests on 150 semiconductors to which it gave 1 to 4 eV, HSE06 missed the measured gap by 0.3 eV on average, and was up to about 1 eV too narrow in ionic ones.", "The remaining notes are on the crystal's structure and ground state.", "The gap in r²SCAN+rVV10 is typically 20 to 30% too narrow, by our tests."], "caution": "Some of these results are doubtful; see the notes after them.", "values": {"refractive_index_at_long_wavelengths": 2.87, "electronic_permittivity": 8.25, "refractive_index_at_589_nm": 3.96, "refractive_index_at_589_nm_by_polarisation": {"across c": 4.41, "along c": 2.87}, "birefringence_at_long_wavelengths": 0.518, "birefringence_at_589_nm": 1.549, "abbe_number": null, "onset_of_direct_absorption_at_1_per_μm_eV": 2.02, "onset_above_band_gap_eV": 0.68, "onset_of_direct_absorption_at_10_per_μm_eV": 2.08, "direct_absorption_at_589_nm_per_μm": 15, "efficiency_of_an_ideal_solar_cell_0.5_μm_thick_by_direct_absorption_percent": 13.3}, "structure": {"cell": {"a": 3.49, "c": 7.856}, "sites": [["Hg", "1a", 0, 0, 0], ["Si", "1b", "1/3", "2/3", 0.4833], ["P", "1c", "2/3", "1/3", 0.609], ["H", "1b", "1/3", "2/3", 0.2934]], "relaxed_in": "r²SCAN+rVV10", "starting_structure": "a calculated one from the Alexandria database"}, "ground_state": {"method": "r²SCAN+rVV10", "program": "dft", "energy_above_hull_meV_per_atom": 61, "magnetic_order": "none"}, "notes_on_the_results": {"notes": ["Every transition is moved up by 0.23 eV, which makes the least direct gap 2.00 eV, as in HSE06. The band gap in HSE06 is 1.34 eV, and without phonons nothing is absorbed between the two.", "The transition across r²SCAN+rVV10's least direct gap, at L, is allowed: its Kane energy 2|p|²/m is 1.37 eV, as a mean over polarisations (1.4 across c and 1.2 along c).", "The polarisations' onsets lie close together: their spread, from where one reaches 1 per μm to where all do, is 0.01 eV.", "Up to 9 eV, the mean ε₂, smoothed by 0.1 eV, has peaks of 6.9 at 2.6 eV and 19 at 4.9 eV.", "Light of 589 nm lies above the direct gap, so the index there is the real part of a complex one, which we haven't tested and which can change fast with the wavelength. The mean index doesn't rise from 656 nm to 486, where it is 3.45 and 3.34, so it has no Abbe number.", "Sunlight (AM1.5G) offers 35.1 mA/cm² above the band gap of 1.34 eV, of which a film 500 nm thick on a mirror, with no reflection at its front, absorbs 14.2 by direct transitions. With only the radiative loss of a perfect absorber with that gap, a film's efficiency would be 13.3%. With so indirect a gap a real film also absorbs with a phonon's help, as silicon does, and could be far more efficient.", "Spin–orbit coupling, which is left out, narrows the least direct gap by 0.07 eV, and may move the onsets by as much.", "The remaining notes are on the crystal's structure and ground state.", "The crystal's relaxation moved far from the starting structure.", "The crystal's relaxation began in space group Cm with 4 atoms in the primitive cell, and ended within 0.03 Å of the higher symmetry of space group P3m1."]}, "run_times": {"this_property": ["HSE06 single point with band energies (4 atoms, 192 k-points, bands at 5 k-points): 17 s on 16 vCPUs (Intel Xeon).", "r²SCAN+rVV10 single point with independent-particle optics (4 atoms, 192 k-points, 96-point k-mesh for the optics, 32 bands, k·p interpolation between the k-points): 27 s on 4 vCPUs (Intel Xeon).", "r²SCAN+rVV10 single point with independent-particle optics (4 atoms, 192 k-points, 1 k-point for the optics, 8 empty bands): 16 s on 4 vCPUs (Intel Xeon).", "Together these used 7.4 vCPU-minutes."]}}